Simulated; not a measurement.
{"formula": "La2Pd6AsP", "space_group": "Pmmn", "property": "electric field gradients and quadrupole couplings", "method": {"name": "r²SCAN", "program": "dft", "known_error": "In our tests on 74 crystals, 83 quadrupole couplings of various elements lay typically 10% from the measured ones, and within 25% four times in five, though small ones can be far off."}, "notes": ["The gradients are for atoms at rest. Vzz is the tensor's principal value of largest size. A coupling is the size of eQVzz/h, for the isotope's tabulated quadrupole moment Q (Stone, IAEA, INDC(NDS)-0833, 2021). A site's number counts its element's sites in the structure's order."], "caution": "Some of these results are doubtful; see the notes after them.", "values": {"sites": {"La": {"Vzz_1e21_V_per_m2": 3.32, "asymmetry": 0.38, "isotope": "139La", "quadrupole_coupling_size_MHz": 16.6, "highest_NQR_line_MHz": 3.49}, "Pd1": {"Vzz_1e21_V_per_m2": null}, "Pd2": {"Vzz_1e21_V_per_m2": null}, "Pd3": {"Vzz_1e21_V_per_m2": null}, "As": {"Vzz_1e21_V_per_m2": 4.18, "asymmetry": 0.97, "Vzz_axis": "along c", "isotope": "75As", "quadrupole_coupling_size_MHz": 31.4, "highest_NQR_line_MHz": 18.0}, "P": {"Vzz_1e21_V_per_m2": 0.74, "asymmetry": 0.21}}}, "structure": {"origin_choice": 2, "cell": {"a": 5.51, "b": 8.813, "c": 8.122}, "sites": [["La", "4e", 0.25, 0.5063, 0.2335], ["Pd", "4e", 0.25, 0.5004, 0.6214], ["Pd", "4f", 0.001, 0.25, 0.498], ["Pd", "4f", 0.5035, 0.25, 0.0228], ["As", "2a", 0.25, 0.25, 0.7721], ["P", "2b", 0.25, 0.75, 0.7425]], "relaxed_in": "r²SCAN", "starting_structure": "a calculated one from the Alexandria database"}, "ground_state": {"method": "r²SCAN", "program": "dft", "energy_above_hull_meV_per_atom": 77, "magnetic_order": "none"}, "notes_on_the_results": {"notes": ["In 10²¹ V/m², Vzz comes out as −11.0 (asymmetry 0.25) at Pd1, +8.9 (asymmetry 0.06) at Pd2 and +13.0 (asymmetry 0.71) at Pd3. That isn't given as a value, since it's what is left of large parts that cancel, on which our codes have disagreed.", "By Löwdin's projections, As's p orbital along the axis of Vzz holds 1.23 electrons, and the two across it 1.30 each on average. These counts move charge from anions to cations, so they compare only between sites with like neighbours, and to about 0.03 electron. In our tests an imbalance of under 0.2 electron followed the gradient poorly.", "At La and P, a coarser mesh of k-points may change the gradient by up to a quarter, or by 0.04 × 10²¹ V/m² where it is small.", "Where the asymmetry is near 1, Vzz's sign and axis say little."]}, "run_times": {"this_property": ["r²SCAN single point with electric field gradients, 2 runs (20 atoms): 41 s (480 k-points) and 46 s (250 k-points) on 16 vCPUs (Intel Xeon).", "r²SCAN single point (20 atoms, 250 k-points): 34 s on 16 vCPUs (Intel Xeon).", "Together these used 32 vCPU-minutes."]}}